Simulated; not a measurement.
{"material": "amorphous Zr₄₁Be₂₃Ti₁₄Cu₁₂Ni₁₀", "nominal_atomic_percent": {"Be": 23.0, "Cu": 12.0, "Ni": 10.0, "Ti": 14.0, "Zr": 41.0}, "how_its_cells_were_made": "The learned potential PET-MAD-S 1.6 cooled 6 melts of about 100 atoms (starting temperature 3200 to 3700 K) at 87 to 100 K/ps, with its pressure corrected to DFT's, to 45% of their starting temperature, and then to 300 K in a few ps. VASP, in r²SCAN at one k-point, without spin, then relaxed each glass's atoms and volume at 0 K. So fast a quench leaves more disorder than a real glass has, and the composition may really crystallise or unmix.", "cells": 6, "density": {"method": "The volume that VASP's r²SCAN gave after the learned potential's quench.", "known_error": "Against 31 measured amorphous metals it was 3% high on average, and its root-mean-square error in a change was 9%.", "g_per_cm3": 6.05}, "resistivity": {"method": "Calculated by the Kubo–Greenwood formula, in r²SCAN without spin, by our plane-wave PAW DFT code, at 500 eV on a shifted 3×3×3 mesh. The formula's delta function is broadened to a half-width of 0.1 eV at 1/e of its height. The cells' conductivities are averaged over the axes and then over the cells. The structure is VASP's relaxed one, with no thermal motion, so the temperature enters only by the Fermi function. Spin–orbit coupling, localisation beyond the cell, and a real sample's impurities, voids and surfaces are left out.", "known_error": "It narrowly missed our bar on 93 measured amorphous metals with under 40% of Mn, Fe and Co. It was about 10% low on average, and the root-mean-square error of the logarithm was 26% (32% among films), against 53% for one constant. By a split made afterwards, the 71 that are based on transition metals give 21% against 28%, with 83% of clearly different pairs in the right order, where our bar is 85%. All ten that measure over 300 µΩ cm came out at 0.4 to 0.7 of that. Only one of the 93 held nitrogen, and none was a boride or phosphide of an early transition metal.", "numerical_tests": "In tests on other cells, a 4×4×4 mesh moved seven resistivities by −2 to +7%. In PBEsol, 200 atoms moved three glasses' by about 1%, and raised a better conductor's by 19%. Our own sum on VASP's matrix elements agreed within 3% in three cells, in r²SCAN and PBEsol.", "cautions": ["Some of these results are doubtful; see the notes after them."], "at_300_k_microohm_cm": 181.0, "its_standard_error_over_the_cells": 4.0, "by_cell_microohm_cm": {"1": 196.0, "2": 190.0, "3": 170.0, "4": 176.0, "5": 179.0, "6": 175.0}, "at_other_broadenings_microohm_cm": {"0.05 eV": 186.0, "0.2 eV": 175.0, "0.4 eV": 165.0}, "notes_on_the_results": {"cautions": ["In cells 1, 2, 4, 5 and 6, the program found no broadening at which the conductivity is level at 300 K.", "Among the checked alloys that were calculated at 100 to 200 µΩ cm, one constant did as well as this method (22%), so a small difference from another such alloy may not be real."]}}, "thermal_conductivity": {"method": "The electrons' part is from the same Kubo–Greenwood sums, in r²SCAN without spin, by our plane-wave PAW DFT code. The vibrations' part is by the harmonic theory of Allen and Feldman, in r²SCAN without spin, by our plane-wave PAW DFT code. That relaxed the atoms of cells 1 and 2 again, and found the force constants by perturbation theory, at 500 eV and Γ with the levels smeared by 0.2 eV. They were interpolated to 4×4×4 wavevectors, and the theory's delta function was given a standard deviation of 0.57 meV. The structure is frozen at every temperature. Anharmonicity and the long free paths of sound waves are left out.", "known_error": "It failed our check on 17 totals from laboratories, with a root-mean-square error of the logarithm of 44%, against 42% for a guess from one resistivity for all. Without one paper's three Fe–Sn films, whose values are indirect, those are 27 and 39%. By a split made afterwards, the seven non-magnetic ones, all bulk glasses of Zr or Pd, give 9 and 15%, but are too few to judge by. The electrons' part has the resistivity's error. In five non-magnetic glasses the vibrations' part was 0.4 to 0.8 of what the measured total leaves after the Wiedemann–Franz law. Only room temperature was compared.", "cautions": ["Some of these results are doubtful; see the notes after them."], "total_at_300_k_w_per_m_k": 4.65, "electrons_part_at_300_k_w_per_m_k": 4.07, "their_lorenz_number_v2_per_k2": 2.45e-08, "vibrations_part_at_300_k_w_per_m_k": 0.59, "total_by_temperature_w_per_m_k": {"100 K": 1.82, "150 K": 2.56, "200 K": 3.26, "250 K": 3.96, "300 K": 4.65, "400 K": 6.06, "500 K": 7.49, "600 K": 8.94}, "notes_on_the_results": {"cautions": ["In cell 1, some interpolated modes away from Γ are imaginary, and are left out."]}}, "thermopower": {"method": "The same Kubo–Greenwood sums, in r²SCAN without spin, by our plane-wave PAW DFT code.", "known_error": "It isn't converged in the mesh or the broadening, and halving or doubling that flipped its sign in about a third of 270 alloys. In three papers' nine glasses, eight of them based on Ca or Ga, its sign was right, and its root-mean-square error was 4 µV/K, against 6 for guessing zero. It didn't follow their changes with composition.", "at_300_k_microvolt_per_k": 2.3, "its_standard_error_over_the_cells": 0.9, "at_other_broadenings_microvolt_per_k": {"0.05 eV": 1.8, "0.2 eV": 2.1}}, "density_of_states": {"method": "Our sums over the same levels, in r²SCAN without spin, by our plane-wave PAW DFT code, each broadened by exp(−x²/s²) with s = 0.15 eV, and counting both spins.", "known_error": "It wasn't checked against measurements. A measured Sommerfeld coefficient is larger than the bare one, by the electrons' coupling to vibrations and spins.", "at_the_fermi_level_per_ev_and_atom": 0.82, "bare_sommerfeld_coefficient_mj_per_k2_and_mole_of_atoms": 1.9, "by_depth_below_the_fermi_level_per_ev_and_atom": {"0.5 eV": 0.96, "1 eV": 0.98, "1.5 eV": 0.82, "2 eV": 0.85, "2.5 eV": 1.17, "3 eV": 1.09, "3.5 eV": 1.18, "4 eV": 1.19, "4.5 eV": 0.47, "5 eV": 0.25, "5.5 eV": 0.17, "6 eV": 0.12, "6.5 eV": 0.1, "7 eV": 0.07, "7.5 eV": 0.06, "8 eV": 0.02}}, "thermodynamics": {"method": "Our harmonic sums over the modes of cells 1 and 2, in r²SCAN without spin, by our plane-wave PAW DFT code, at constant volume and with no part for electrons or spins.", "known_error": "They weren't checked against measurements. They leave out anharmonicity, expansion, the glass transition and the configurational entropy.", "heat_capacity_j_per_g_k": {"100 K": 0.229, "150 K": 0.296, "200 K": 0.334, "250 K": 0.358, "300 K": 0.373, "400 K": 0.391, "500 K": 0.4, "600 K": 0.405}, "vibrational_entropy_at_300_k_j_per_k_and_mole_of_atoms": 30.5, "zero_point_energy_mev_per_atom": 40.2}, "run_times": ["r²SCAN ground state and Kubo–Greenwood sums in our DFT code, 6 runs (100 atoms): 250 to 339 s each on 16 vCPUs (AMD EPYC).", "r²SCAN relaxation, perturbation theory and Allen–Feldman sums in our DFT code, 2 runs (100 atoms): 773 to 820 s each on 16 vCPUs (AMD EPYC)."]}